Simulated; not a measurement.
{"material": "amorphous B₅₃Mg₄₇ oxynitride with 29% N", "nominal_atomic_percent": {"B": 25.18, "Mg": 22.33, "N": 15.22, "O": 37.27}, "how_its_cells_were_made": "The learned potential PET-MAD-S 1.6 cooled 6 melts of about 100 atoms (starting temperature 2700 to 3300 K) at 74 to 91 K/ps, with its pressure corrected to DFT's, to 45% of their starting temperature, and then to 300 K in a few ps. VASP, in r²SCAN+rVV10 without spin, then relaxed each glass's atoms and volume at 0 K. Springs kept the hot anions from pairing. So fast a quench leaves more disorder than a real glass has, and the composition may really crystallise or unmix.", "caution": "Some of these results are doubtful; see the notes after them.", "cell": "Number 3 of 6. One cell's values scatter about the glass's.", "atoms_in_the_cell": {"B": 25, "Mg": 22, "N": 15, "O": 37}, "structure": {"method": "A learned potential's quench, last relaxed in r²SCAN+rVV10 by our DFT code.", "cubic_cell_side_angstrom": 10.246, "positions_angstrom": {"B": [[7.53, 0.89, 4.73], [1.54, 9.28, 2.89], [1.84, 5.87, 7.07], [3.02, 1.68, 7.06], [1.73, 10.02, 5.98], [8.17, 2.8, 2.57], [0.11, 8.5, 4.56], [1.99, 5.29, 1.59], [7.79, 8.8, 4.56], [0.37, 7.8, 9.16], [4.73, 8.61, 0.76], [4.1, 3.27, 2.5], [3.11, 2.97, 4.78], [7.79, 8.17, 2.16], [8.74, 6.51, 4.88], [10.07, 1.9, 9.92], [3.69, 6.21, 5.31], [2.12, 6.11, 9.56], [6.36, 5.43, 8.63], [0.91, 0.22, 0.87], [7.21, 4.61, 6.52], [5.95, 2.05, 8.71], [5.28, 8.43, 8.74], [9.77, 5.1, 6.29], [10.24, 4.14, 0.86]], "Mg": [[6.5, 3.31, 0.48], [3.22, 3.03, 9.99], [6.05, 7.14, 5.99], [8.28, 9.48, 9.68], [9.54, 8.79, 6.98], [2.96, 8.38, 7.95], [3.81, 7.44, 3.08], [9.14, 0.53, 2.34], [5.6, 2.21, 5.73], [3.27, 0.5, 1.64], [8.2, 6.35, 10.19], [1.19, 2.56, 2.65], [8.5, 1.75, 7.6], [4.66, 5.63, 0.78], [6.02, 4.9, 3.86], [1.36, 0.68, 8.5], [9.17, 5.53, 2.76], [9.82, 4.13, 8.44], [8.59, 3.44, 4.88], [6.58, 9.8, 7.3], [1.48, 5.21, 4.14], [6.42, 0.1, 2.47]], "N": [[9.06, 7.93, 4.93], [0.69, 9.42, 5.47], [2.47, 6.02, 5.81], [9.78, 5.45, 4.81], [2.62, 0.27, 6.84], [3.15, 2.5, 1.81], [0.53, 5.42, 7.26], [6.39, 5.35, 9.95], [2.63, 5.15, 0.22], [0.89, 0.18, 2.28], [6.44, 5.56, 7.31], [10.19, 2.17, 8.61], [8.63, 4.31, 6.78], [4.75, 6.44, 4.57], [0.69, 4.74, 1.97]], "O": [[7.05, 8.38, 3.33], [2.88, 9.16, 2.93], [0.96, 8.69, 8.28], [0.7, 8.24, 3.35], [8.34, 10.17, 4.11], [8.45, 10.08, 7.84], [9.89, 0.55, 0.23], [0.18, 2.75, 0.76], [7.45, 6.16, 4.78], [8.28, 6.97, 1.8], [4.19, 3.28, 3.96], [4.21, 8.45, 9.66], [1.84, 3.2, 4.46], [7.96, 9.33, 1.42], [8.01, 1.68, 5.7], [2.73, 2.22, 8.23], [9.32, 2.39, 3.23], [5.11, 4.11, 2.0], [7.76, 4.09, 2.83], [2.68, 5.89, 2.6], [4.97, 9.85, 1.25], [9.37, 4.74, 0.03], [3.58, 2.39, 5.97], [7.49, 1.91, 1.78], [5.04, 2.49, 9.63], [5.68, 1.33, 7.54], [1.14, 7.0, 9.98], [2.0, 0.18, 0.08], [6.25, 1.05, 4.25], [4.86, 7.46, 1.45], [6.93, 8.88, 5.66], [6.56, 3.88, 5.52], [2.6, 6.31, 8.23], [4.9, 8.3, 7.43], [7.26, 2.37, 9.01], [6.53, 8.7, 9.11], [9.26, 7.75, 9.23]]}}, "density": {"method": "The volume that VASP's r²SCAN+rVV10 gave after the learned potential's quench.", "known_error": "It was 4% from the measured density (root mean square) in 45 oxide glasses and dense films.", "g_per_cm3": 2.48}, "thermal_conductivity": {"method": "Calculated by the harmonic theory of Allen and Feldman, in r²SCAN+rVV10 without spin, by our plane-wave PAW DFT code. That relaxed the cell's atoms again at its volume, to 0.003 eV/Å, and found its force constants by perturbation theory, at 500 eV and Γ. They were interpolated to 4×4×4 wavevectors, with the long-ranged forces of the Born charges. A mode's diffusivity sums its couplings to the others by the heat flux, and we gave that sum's delta function a Gaussian's standard deviation of 1.6 meV, which is four spacings of the lower half of the modes. The modes have Bose–Einstein statistics, and the structure is frozen at every temperature. Anharmonicity, the long free paths of sound waves, any electrons' heat and a film's interfaces are left out.", "known_error": "It usually reads low, and it failed its check on films. For about 55 bulk oxide glasses at room temperature, it gave a median 0.8 of the measured value, and 0.65 to 1.1 for eight in ten. About a quarter of those were measured as diffusivities, which we multiplied by our own heat capacities. For 19 oxide and nitride films the median was 0.8 too, but that range was 0.5 to 1.6, and it predicted the changes between one laboratory's films no better than assuming none. In–Zn and In–Ga–Zn oxides read 0.45 to 0.75, and no oxide of Hf or Zr could be checked. Other temperatures are nearly unchecked, and the cold values can be much lower still, as Si₃N₄'s was at 100 K.", "at_300_k_w_per_m_k": 0.936, "along_x_y_and_z_at_300_k_w_per_m_k": [0.856, 0.888, 1.06], "by_temperature_w_per_m_k": {"100 K": 0.465, "150 K": 0.66, "200 K": 0.789, "250 K": 0.875, "300 K": 0.936, "400 K": 1.02, "500 K": 1.06, "600 K": 1.1}}, "dielectric_response": {"method": "Perturbation theory in r²SCAN+rVV10 by our DFT code, on a shifted 2×2×2 mesh, with the ions' part from the harmonic modes at Γ. One soft mode can dominate that part in a cell.", "known_error": "These weren't themselves checked against measurements. In 356 oxide cells both constants were a median 2% above those of a method in VASP, whose static constant erred by about 25% against measured oxides. That one was 1.6 to 1.8 times too high for five of nine films with much La or Zr, and only 0.4 to 0.6 of the four highest measured constants, those of Nb₂O₅, SrTa₂O₆, LaLuO₃ and a bismuth borate.", "electronic_dielectric_constant": 2.85, "static_dielectric_constant": 7.2, "mean_born_charges_e": {"B": 1.96, "Mg": 2.02, "N": -1.99, "O": -1.72}}, "notes_on_the_results": {"caution": ["In this cell, as last relaxed in r²SCAN+rVV10 by our DFT code, boron has only two neighbours within 2 Å at 3 of 25 sites. The learned potential's fast quench often leaves such atoms, which a real glass needn't have. In r²SCAN+rVV10, cells with them typically have a harmonic mode at 1,800 to 2,100 cm⁻¹, which cells without them lack."]}, "run_times": ["r²SCAN+rVV10 relaxation, perturbation theory with a field and Allen–Feldman sums in our DFT code (99 atoms): 438 s on 16 vCPUs (AMD EPYC)."]}